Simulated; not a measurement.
{"formula": "LiSr3Be3(BO3)3F4", "space_group": "R3m", "property": "lattice thermal conductivity", "of": {"temperature_K": 600}, "method": {"name": "the phonons' Boltzmann equation with three-phonon, four-phonon and isotope scattering, and wave-like tunnelling between branches, on forces from r²SCAN", "program": "The DFT code, phono3py 4.13 and FourPhonon 1.3, with our own scripts for the force constants", "known_error": "In our test of r²SCAN near 300 K on 7 crystals with such strongly damped phonons, it was typically a factor of 1.4 from the measured value, and mostly too low."}, "notes": ["The crystal is taken as perfectly ordered, and any mixing of its elements on one kind of site, as in a solid solution, would usually lower the conductivity, and greatly if their masses differ widely.", "The conductivity is a mean over directions, for the perfect lattice as it is at 0 K, whether or not that survives to this temperature.", "The force constants were fitted to the forces in 62 randomly displaced supercells, with Born charges found by perturbation theory with r²SCAN.", "The strongest bonds set the cubic forces' share, which says little of a loosely held atom.", "The carriers' medians are weighted by the heat that each mode carries, and that of the free path needn't be the product of the other two. These medians follow whichever modes still carry the heat, so more scattering can raise them.", "Branches are counted from the lowest at each wavevector.", "The phonons' mesh has 375 wavevectors, and a listed mode's share of the heat is that of all its equivalent wavevectors together. The modes nearest Γ also stand for the longer waves that the mesh misses, so their shares, and those of the lowest frequencies, depend on the mesh. The four-phonon rates are sampled at random, so the lifetime and share of a mode that is scattered mostly that way can be far off.", "Tunnelling between branches is in the conductivity, and is left out of the shares of the heat and of the medians.", "An element's sites are numbered in the order in which the structure lists them.", "Wavevectors q are in the reciprocal axes of the conventional cell.", "The remaining notes are on the crystal's structure and ground state.", "The gap in r²SCAN is typically 20 to 30% too narrow, by our tests."], "caution": "Some of these results are doubtful; see the notes after them.", "values": {"conductivity_W_per_m_K": 1.3, "conductivity_by_axis_W_per_m_K": {"a": 1.4, "b": 1.4, "c": 1.1}, "isotopically_pure_conductivity_W_per_m_K": 1.3, "conductivity_in_100_nm_grains_W_per_m_K": 1.3, "conductivity_by_axis_within_one_100_nm_grain_W_per_m_K": {"a": 1.4, "b": 1.4, "c": 1.0}, "frequency_below_which_heat_is_carried_in_100_nm_grains_cm-1": {"50%": 69, "90%": 544}, "percent_of_heat_by_the_lowest_three_branches_in_100_nm_grains": 56, "lattice_thermal_diffusivity_mm2_per_s": 0.42, "isochoric_heat_capacity_MJ_per_m3_K": 3.12, "heat_carriers": {"median_free_path_nm": 3.3, "median_speed_km_per_s": 2.6, "median_lifetime_ps": 1.2, "percent_of_heat_capacity_that_carries_half_the_heat": 0.96}, "frequency_below_which_heat_is_carried_cm-1": {"50%": 63, "90%": 527}, "percent_of_heat_by_frequency_cm-1": {"0 to 100": 67, "100 to 200": 11, "200 to 300": 4, "300 to 400": 5, "400 to 500": 2, "500 to 600": 3, "600 to 700": 2, "700 to 800": 1, "over 800": 5}, "percent_of_heat_by_branch": {"1": 20, "2": 30, "3": 10, "4": 8, "5": 2, "6": 2, "7 to 69": 28}, "modes_that_carry_the_most_heat": [{"branch": 2, "at": "q = (1/5, 0, 0)", "equivalent_wavevectors": 6, "frequency_cm-1": 22, "speed_km_per_s": 3.0, "lifetime_ps": 13, "percent_of_heat": 7.2}, {"branch": 3, "at": "q = (1/5, 0, 0)", "equivalent_wavevectors": 6, "frequency_cm-1": 47, "speed_km_per_s": 6.2, "lifetime_ps": 2.3, "percent_of_heat": 5.4}, {"branch": 1, "at": "q = (0, 1/5, 1/5)", "equivalent_wavevectors": 6, "frequency_cm-1": 34, "speed_km_per_s": 3.3, "lifetime_ps": 6.3, "percent_of_heat": 4.0}, {"branch": 2, "at": "q = (1/5, 0, 1/5)", "equivalent_wavevectors": 6, "frequency_cm-1": 33, "speed_km_per_s": 2.7, "lifetime_ps": 6.3, "percent_of_heat": 2.8}, {"branch": 2, "at": "q = (1/5, 1/5, 1/5)", "equivalent_wavevectors": 12, "frequency_cm-1": 48, "speed_km_per_s": 3.7, "lifetime_ps": 2.0, "percent_of_heat": 2.6}, {"branch": 1, "at": "q = (1/5, 0, 0)", "equivalent_wavevectors": 6, "frequency_cm-1": 21, "speed_km_per_s": 3.0, "lifetime_ps": 4.6, "percent_of_heat": 2.5}, {"branch": 2, "at": "q = (0, 0, 1/5)", "equivalent_wavevectors": 2, "frequency_cm-1": 25, "speed_km_per_s": 3.1, "lifetime_ps": 9.6, "percent_of_heat": 2.3}, {"branch": 1, "at": "q = (0, 0, 1/5)", "equivalent_wavevectors": 2, "frequency_cm-1": 25, "speed_km_per_s": 3.1, "lifetime_ps": 9.6, "percent_of_heat": 2.3}], "heat_capacity_weighted_anharmonic_linewidth_percent_of_frequency": 6.0, "cubic_forces_at_classical_thermal_displacements_percent_of_harmonic": 19, "four_phonon_percent_of_heat_carrying_phonons_scattering": 24, "tunnelling_percent_of_conductivity": 48}, "structure": {"cell": {"a": 10.45, "c": 8.321}, "sites": [["Li", "3a", 0, 0, -0.0008], ["Sr", "9b", 0.1329, 0.8671, 0.7229], ["Be", "9b", 0.2427, 0.7573, 0.0248], ["B", "9b", 0.1569, 0.8431, 0.2509], ["O", "9b", 0.2315, 0.7685, 0.2139], ["O", "18c", 0.0066, 0.2449, 0.2705], ["F", "3a", 0, 0, 0.3261], ["F", "9b", 0.2449, 0.7551, 0.562]], "relaxed_in": "r²SCAN", "starting_structure": "a calculated one from the Materials Cloud three-dimensional crystals database, as copied in the data set Massive Atomic Diversity"}, "ground_state": {"method": "r²SCAN", "program": "dft", "energy_above_hull_meV_per_atom": 50, "magnetic_order": "none"}, "notes_on_the_results": {"notes": ["The conductivity would be 25% higher without four-phonon scattering, and unchanged in the relaxation-time approximation.", "Our own correction for the longest sound waves, which phono3py's mesh samples poorly, gives 7% of the conductivity.", "The grains' walls are taken to scatter every phonon. The conductivity in grains includes 0.63 W/(m K) of tunnelling, which was calculated again with the walls' scattering added to the modes' widths. The values by axis within one grain include tunnelling.", "Tunnelling isn't calculated again for the mean values without four-phonon scattering and with one isotope of each element, but is held at 0.63 W/(m K).", "By the fitted force constants, the lowest optical mode at Γ is 52 cm⁻¹, with 52% of its kinetic energy on Sr and 44% on O (33% on O2 and 11% on O1); and the lowest mode of the waves that double the cell, at q = (1/2, 0, 1/2), is 52 cm⁻¹, moving the atoms mostly perpendicular to c, with 45% of its kinetic energy on Sr and 35% on O (26% on O2). A mode can be low because its atoms are heavy, so these shares needn't show which atom is held most loosely.", "At 600 K its phonons are strongly damped. Heat then also shifts their frequencies, which is left out, and can change the value by a third or more.", "A separate calculation of its harmonic spectrum, by frozen waves, found no imaginary mode at its own wavevectors."]}, "run_times": {"this_property": ["Drawing of randomly displaced supercells: 2 s on 4 vCPUs (AMD EPYC).", "r²SCAN single point, 52 runs: from 8 s (115 atoms, 2 k-points) to 23 s (115 atoms, 9 k-points) on 16 vCPUs, summing to 11 min.", "r²SCAN single point, 14 runs: from 19 s (69 atoms, 4 k-points) to 27 s (92 atoms, 2 k-points) on 4 vCPUs (AMD EPYC), summing to 5.3 min.", "r²SCAN DFPT permittivity and Born charges with their ground state (23 atoms, 54 k-points, further k-points of its own for the field's response): 14 s on 16 vCPUs (AMD EPYC).", "phono3py and FourPhonon, phonon Boltzmann transport with three-phonon scattering and randomly sampled four-phonon processes, after a fit of force constants to given forces (23 atoms, 375 three-phonon q-points): 5.2 min on 16 vCPUs (AMD EPYC).", "Together these used 4.9 vCPU-hours."]}}